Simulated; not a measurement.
{"material": "amorphous Sb₃₇S₃₅Se₂₈", "family": "infrared chalcogenide glasses", "design": {"base": "Se", "second": "S", "second_percent": 35, "third": "Sb", "third_percent": 37, "fourth": null, "fourth_percent": 0}, "nominal_atomic_percent": {"S": 35.0, "Sb": 37.0, "Se": 28.0}, "method": "One cell of this glass. A learned potential (a NEP) made a melt of about 100 atoms at 1400 K. The DFT code then cooled it on r²SCAN+rVV10's own forces, from 1200 to 300 K at 14 K/ps under 0.3 GPa, at Γ, with large-core PAW datasets, a cutoff of 300 eV, a smearing of 0.15 eV, steps of 7 fs and a loose convergence of the electrons. It then relaxed the atoms and the volume at 0 K, with its usual datasets. One cell's values scatter about the glass's. The load was chosen to bring six trial glasses near their measured densities when a learned potential cooled them. So fast a quench leaves more disorder than a real glass has, and the composition may really crystallise or unmix. The DFT code calculated the cells in r²SCAN+rVV10 at Γ, without spin. A cell counts as relaxed if no force is over 0.15 eV/Å. A learned potential proposes how the ions follow a strain or a field, and directions in which it slides are pinned. That can leave one cell's modulus a fifth too high. The moduli are Voigt's averages, an upper bound. Neighbours are counted within 0.4 Å of the sum of their covalent radii but not across four-membered rings, and their means are over the atoms. The mean bond length averages each kind of bond's median. The formation energy is from the elements' crystals, in the same build and at the same cutoff but on their own k-meshes, with no correction. The electrons' responses are plain r²SCAN's. ε∞ and the Born charges are by perturbation theory, on a shifted 2×2×2 mesh. The spectrum is the DFT code's, of independent electrons on a 2×2×2 mesh, with the empty bands raised by HSE06's shift. Tauc's line is fitted where α is 100,000 to 400,000 per cm. The index is at 1550 nm, from that spectrum alone. The index leaves out the defects' absorption, below the Tauc gap or under 0.25 eV in r²SCAN. From that cut up to the foot of the range of Tauc's fit, or to 0.2 eV above the cut if that is higher, ε₂ is capped by a curve of Tauc's form, (1 − cut/E)², which is scaled to meet the spectrum there, so that ε₂ falls to zero with no step. That shape is a choice. The cut, and the share of ε₂ that the cap keeps, are the whole glass's. A nearly gapless cell's index can be a fifth from the others'. In plain r²SCAN this cell's gap is 1.50 eV at Γ, but 1.44 eV on the spectrum's mesh, so a gap at Γ overstates its band gap.", "check_against_measurements": "None of these values has been checked against measurements.", "atoms_in_the_cell": {"S": 36, "Sb": 38, "Se": 29}, "density_g_per_cm3": 4.397, "youngs_modulus_gpa": null, "mean_coordination": 2.369, "mean_bond_length_angstrom": 2.524, "formation_energy_ev_per_atom": -0.181, "static_dielectric_constant": 17.553, "refractive_index": 2.824, "tauc_gap_ev": 1.76, "bulk_modulus_gpa": null, "shear_modulus_gpa": null, "electronic_dielectric_constant": 8.16, "hse06_gap_between_levels_at_gamma_ev": 1.942, "failures": [], "structure_relaxed_by_dft": {"cubic_cell_side_angstrom": 14.499, "positions_angstrom": {"S": [[13.056, 4.511, 11.716], [0.366, 2.505, 0.181], [11.509, 12.777, 12.802], [3.29, 3.89, 9.706], [11.869, 14.113, 7.241], [8.724, 11.584, 2.999], [7.769, 8.577, 0.412], [10.11, 1.12, 4.154], [10.519, 6.746, 14.107], [11.652, 13.354, 1.657], [1.445, 2.181, 6.665], [3.194, 12.064, 5.138], [11.213, 4.637, 2.707], [9.485, 0.69, 12.376], [3.18, 7.746, 10.51], [12.967, 4.8, 7.656], [12.737, 9.064, 6.028], [1.346, 5.681, 13.759], [10.219, 3.309, 6.661], [12.837, 1.258, 8.022], [12.983, 7.723, 9.38], [4.854, 2.893, 6.066], [6.314, 12.502, 7.703], [4.798, 9.418, 7.212], [10.892, 8.629, 2.927], [8.742, 8.593, 11.509], [4.323, 9.002, 2.168], [6.435, 0.601, 13.993], [0.339, 4.599, 8.493], [7.887, 11.815, 13.174], [3.506, 1.254, 12.55], [7.812, 4.608, 4.089], [0.863, 5.176, 4.691], [8.29, 4.522, 11.364], [3.733, 13.12, 0.763], [13.362, 7.886, 12.782]], "Sb": [[9.316, 5.942, 1.672], [5.472, 4.25, 3.421], [3.55, 7.484, 8.08], [13.624, 9.649, 0.937], [8.572, 13.934, 14.333], [2.389, 6.7, 3.379], [6.205, 10.376, 9.038], [2.92, 11.67, 7.554], [4.57, 0.724, 1.801], [6.433, 11.872, 3.961], [14.437, 6.532, 10.943], [10.969, 2.205, 2.118], [13.573, 12.192, 7.307], [3.343, 8.555, 14.473], [7.427, 0.603, 11.025], [13.281, 5.96, 14.305], [3.345, 0.928, 5.702], [11.334, 13.51, 4.132], [0.585, 3.169, 12.299], [9.786, 9.129, 13.655], [4.662, 13.558, 12.966], [2.434, 0.744, 10.299], [14.364, 7.797, 7.311], [12.559, 2.866, 6.124], [10.336, 3.021, 9.084], [6.53, 10.71, 0.444], [5.411, 2.997, 8.57], [11.366, 13.462, 10.381], [10.062, 9.708, 9.741], [12.059, 7.164, 4.513], [4.536, 5.704, 10.943], [7.601, 6.489, 5.712], [0.773, 13.838, 13.162], [2.209, 4.494, 6.649], [14.069, 13.359, 2.023], [2.443, 10.604, 3.229], [2.02, 4.114, 1.05], [9.426, 9.731, 4.633]], "Se": [[8.173, 9.124, 8.037], [5.791, 6.233, 8.741], [9.202, 12.151, 9.745], [6.256, 14.454, 3.634], [2.438, 1.286, 3.274], [4.574, 6.255, 4.803], [1.463, 10.402, 0.01], [13.472, 11.848, 13.114], [4.856, 10.097, 13.034], [8.455, 2.307, 1.539], [5.184, 5.616, 1.13], [1.886, 8.715, 4.905], [2.214, 12.755, 11.208], [4.653, 0.47, 8.978], [13.062, 11.597, 9.763], [7.247, 8.466, 4.071], [6.563, 3.118, 11.508], [7.819, 12.316, 6.122], [1.141, 13.665, 7.678], [1.184, 9.855, 8.391], [13.966, 11.001, 3.207], [8.473, 1.181, 8.721], [4.356, 3.77, 14.386], [13.734, 0.036, 4.291], [14.107, 7.345, 2.053], [10.07, 7.031, 6.28], [8.691, 4.033, 14.492], [13.786, 0.901, 11.748], [8.822, 5.12, 9.296]]}}, "notes_on_the_results": {"why_null": "Values of youngs_modulus_gpa, bulk_modulus_gpa and shear_modulus_gpa that aren't known to be sound are left out."}, "run_times": ["melt and quench on a learned NEP in LAMMPS, and an anneal on PET-MAD-S 1.6, of which only 4 hot melts are used here, 6 runs (97 to 103 atoms): 1,024 to 1,798 s each on 4 vCPUs (AMD EPYC).", "r²SCAN+rVV10 dynamics in the DFT code, for one of a quench's four stages, 16 runs (97 to 103 atoms): 230 to 392 s each on one H100.", "r²SCAN+rVV10 relaxation, 4 runs (97 to 103 atoms): 136 to 338 s each on 8 vCPUs (AMD EPYC, Intel Xeon).", "r²SCAN optical spectrum and HSE06 levels in the DFT code, 4 runs (97 to 103 atoms): 105 to 320 s each on 16 vCPUs (AMD EPYC, Intel Xeon).", "r²SCAN+rVV10 elastic constants in the DFT code, with the ions' moves proposed by the learned potential PET-MAD-S 1.6, 4 runs (97 to 103 atoms): 185 to 321 s each on 16 vCPUs (AMD EPYC, Intel Xeon).", "r²SCAN response to a field in the DFT code, 4 runs (97 to 103 atoms): 20 to 23 s each on one H100.", "r²SCAN+rVV10 force constants in the DFT code, along moves proposed by the learned potential PET-MAD-S 1.6, 4 runs (97 to 103 atoms): 155 to 244 s each on 16 vCPUs (AMD EPYC, Intel Xeon)."]}